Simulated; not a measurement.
{"formula": "K3TiCl6", "space_group": "P2_1/c", "property": "effective masses", "method": {"name": "r²SCAN+U+rVV10 without spin–orbit coupling or phonons, as the bare bands' conductivity masses, averaged over each edge's carriers at 300 K", "program": "The DFT code and BoltzTraP2 26.3.1"}, "notes": ["A carrier's mass is the harmonic mean over directions.", "The distance to the next band is the least at one k-point, among the states within 0.1 eV of the edge.", "A density-of-states mass is that of one band with both spins which would hold as many carriers.", "The moments are held in their order, which a real crystal may have lost at 300 K. Another order, even of nearly the same energy, can halve or double a heavy mass.", "Values are capped at 50 mₑ. A heavier mass is only rough, and the interpolation's noise can make it far too light.", "These masses can depend strongly on the U, and with the same U two codes differed by a quarter in one of our tests. Real carriers in such a crystal may hop as small polarons, which are left out.", "Coordinates of k are in the reciprocal axes of the conventional cell.", "The remaining notes are on the crystal's structure and ground state.", "In our tests on five chlorides and bromides, the gap in r²SCAN with a U was up to 1.5 eV too narrow.", "r²SCAN+U+rVV10 can choose the wrong magnetic order, or give one to a crystal that really has none.", "A U can give moments to a compound with one d electron that really has none, as it does the metal SrVO₃, and VO₂, whose ions really pair."], "caution": "Some of these results are doubtful; see the notes after them.", "values": {"electron_mass_mₑ": 13, "electron_masses_by_direction_mₑ": {"along c": 6.6, "along b": 15, "normal to the bc plane": "over 50"}, "electron_density_of_states_mass_mₑ": 8.5, "effective_density_of_conduction_states_at_300_K_per_cm3": 6.2e+20, "conduction_bottom_at": "zone-boundary point k = (0.5, 0.5, −0.5)", "distance_to_the_next_conduction_band_of_its_spin_eV": 0.0, "distance_to_the_conduction_bottom_of_the_other_spin_eV": 0.61, "hole_mass_mₑ": 25, "hole_masses_by_direction_mₑ": {"at 6° from the normal to the ab plane": 14, "along b": 30, "at 6° from a": "over 50"}, "hole_density_of_states_mass_mₑ": 7.9, "effective_density_of_valence_states_at_300_K_per_cm3": 5.6e+20, "valence_top_at": "zone-boundary point k = (0.5, 0, 0)", "distance_to_the_next_valence_band_of_its_spin_eV": 0.0, "distance_to_the_valence_top_of_the_other_spin_eV": 1.69}, "structure": {"cell": {"a": 12.515, "b": 7.498, "c": 11.935, "beta": 107.92}, "sites": [["K", "4e", 0.0949, 0.0509, 0.3571], ["K", "4e", 0.3161, 0.5647, 0.2636], ["K", "4e", 0.3193, 0.0717, 0.1181], ["Ti", "2a", 0, 0, 0], ["Ti", "2d", 0.5, 0, 0.5], ["Cl", "4e", 0.096, 0.2236, 0.6005], ["Cl", "4e", 0.1202, 0.5045, 0.3797], ["Cl", "4e", 0.1298, 0.6829, 0.6511], ["Cl", "4e", 0.3499, 0.2084, 0.3957], ["Cl", "4e", 0.3523, 0.7008, 0.0081], ["Cl", "4e", 0.4987, 0.6354, 0.8112]], "relaxed_in": "r²SCAN+U+rVV10 (U = 1.4 eV on Ti)", "starting_structure": "a calculated one from the Materials Project"}, "ground_state": {"method": "r²SCAN+U+rVV10", "program": "dft", "energy_above_hull_meV_per_atom": 0, "magnetic_order": "ferromagnetic", "kind_of_order_is_decided_in_this_method": false}, "notes_on_the_results": {"notes": ["The conduction band comes within 0.02 eV of its bottom at Γ too.", "Electrons, whose edge lies at the zone-boundary point k = (0.5, 0.5, −0.5): 6.61 mₑ along c, 15.3 along b and 91 normal to the bc plane, with a harmonic mean of 13.2. Their band comes within 0.02 eV of that edge at Γ, where the gap counts as direct. Their density-of-states mass, that of one band with both spins which would hold as many carriers as all their valleys do, is 8.45 mₑ. Two bands of one spin meet at the edge, to within 5 meV. The other spin's edge lies about 0.61 eV higher.", "The valence band comes within 0.02 eV of its top at Γ too.", "Holes, whose edge lies at the zone-boundary point k = (0.5, 0, 0): 14.4 mₑ at 6° from the normal to the ab plane, 29.9 along b and 61 at 6° from a, with a harmonic mean of 25.2. Their band comes within 0.02 eV of that edge at Γ, where the gap counts as direct. Their density-of-states mass, that of one band with both spins which would hold as many carriers as all their valleys do, is 7.89 mₑ. At the edge's own wavevector, the next band of its spin lies 0.10 eV lower. Among the states within 0.1 eV of the edge, that vertical distance falls to zero. The other spin's edge lies about 1.69 eV lower.", "The remaining notes are on the crystal's structure and ground state.", "Learned potentials relaxed some other structures of this formula and put them higher, and DFT didn't calculate them, so one may still be lower.", "The magnetic order is undecided, since the lowest states are too close to rank with confidence. The spins lie 7.0 Å or more apart and hardly couple, so they would be paramagnetic at all but the lowest temperatures.", "The gap depends on the order: in r²SCAN+U+rVV10 and on the same k-points, another state, with opposed spins and no net moment, has a gap that is 0.09 eV wider."], "on_the_method": {"known_error": "We have no test on magnets or on bands as narrow as its electrons' and holes', whose masses depend strongly on the functional and the U, and whose real carriers often hop as small polarons."}}, "run_times": {"this_property": ["r²SCAN+U+rVV10 single point with band energies, 7 runs (40 atoms, 36 k-points, spin-polarised): from 69 s (bands at 20 k-points) to 3.7 min (bands at 160 k-points) on 16 vCPUs (AMD EPYC), summing to 17 min.", "BoltzTraP2, band interpolation and Boltzmann transport (40 atoms, 12 bands, 196 irreducible k-points): 3 s on 4 vCPUs (AMD EPYC).", "Together these used 4.5 vCPU-hours."]}}